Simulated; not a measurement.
{"material": "P6₃/mmc La(0001) on Pm-3m CuAu₃(111)", "family": "joints between two conductors", "design": {"substrate": "CuAu3", "film": "La", "fit": 1}, "method": "One abrupt interface between two stoichiometric slabs in vacuum, at 0 K, with the film strained to the substrate. Each crystal was relaxed beforehand in r²SCAN+rVV10 in VASP. The learned potential PET-MAD ranked its faces and endings, and with D3 chose the arrangement, and but for a ferromagnet set the film's thinning and inner displacements and each slab's far face, which DFT holds as they are. r²SCAN+rVV10 in our DFT code (PAW, 480 eV, dipole correction) relaxed up to 6 Å on each side of the interface, and the same atoms of each slab alone, for up to three pairs of endings. The values are those of the pair with the highest work of separation less what its two cuts cost in the potential.", "check_against_measurements": {"summary": "The works were compared with published values for 30 pairs. The 6 pairs of solid elements, whose values rest on estimated surface energies, were 0.27 J/m² off (root mean square), but the 24 of a metal on a carbide, nitride or boride, mostly measured as liquid drops and then raised by 28% (the median by which the solid metals' calculated surface energies exceed their liquids' measured surface tensions), were 1.3 J/m² too high on average, and their differences hardly beat predicting none (1.15 against 1.26 J/m²). The work functions of 41 faces, nearly all of elements, were 0.31 eV off, and 0.11 eV too low on average. Works between other compounds, and the distance, are unchecked. About a fifth of the library was added after this comparison: most of its magnets, ordered alloys and semimetals, every crystal of over 24 atoms, and those with Pr, Nd or a noble gas.", "properties": {"work of separation": {"bar": "missed, with an error in a change of 1.18 J/m², against a bar of 0.45 and 1.44 for predicting no change", "least_change_taken_as_resolved": "1.45 J/m²"}, "contact potential": {"bar": "missed, with an error in a change of 0.41 eV, against a bar of 0.30 and 0.82 for predicting no change", "least_change_taken_as_resolved": "0.45 eV"}}}, "warnings": ["Nothing tests whether the two crystals would react, or whether this interface could be grown. Other faces, endings or oxygen contents can give very different values."], "caution": "Some of these results are doubtful; see the notes after them.", "substrate": {"formula": "CuAu3", "space_group": "Pm-3m", "lattice_lengths_A": [3.999, 3.999, 3.999], "face": "(111)", "cells_in_the_ending": 1, "outer_planes_before_relaxing": "CuAu₃, CuAu₃ at 2.3 Å", "bare_work_function_eV": 5.17}, "film": {"formula": "La", "space_group": "P6_3/mmc", "lattice_lengths_A": [3.75, 3.75, 11.956], "face": "(0001)", "cells_in_the_ending": 1, "outer_planes_before_relaxing": "La, La at 3.0 Å", "bare_work_function_eV": 3.4}, "fit": "7 cells of La(0001) on 3 of CuAu₃(111), with [5-4-10] along [1-21], in 83.1 Å² and 88 atoms; the film is strained by −1.3% and −1.3% in the plane and +1.8% along its normal", "values": {"work_of_separation_J_per_m2": 2.93, "shortest_distance_across_A": 2.81, "contact_potential_eV": -1.77}, "standard_errors": {}, "definitions": {"work_of_separation_J_per_m2": "The energy to part the interface into two relaxed slabs, with the film still strained.", "shortest_distance_across_A": "The shortest distance between an atom of the substrate and one of the film.", "contact_potential_eV": "The film's work function less the substrate's, on the bare faces that join."}, "search": ["the learned potential PET-MAD, with D3's dispersion, relaxed 32 placings, and has a work of separation of 2.88 J/m² for this one", "CuAu₃ ends, before relaxing and in one cell of its face, in CuAu₃, CuAu₃ at 2.3 Å", "La ends, before relaxing and in one cell of its face, in La, La at 3.0 Å"], "other_endings": [], "bonding": "shortest distance across 2.81 Å (La–Cu, the film's atom first); contacts within 1.17 times their covalent radii and 0.7 Å of both atoms' shortest: La–Cu 7.2 per nm² at 2.81–3.65 Å, La–Au 32.5 per nm² at 2.92–3.60 Å", "structure": {"cell_A": [[0.0, 9.795, 0.0], [-8.483, -4.897, 0.0], [0.0, 0.0, 34.56]], "symbols": "Cu Au Au Au Cu Au Au Au Cu Au Au Au Cu Au Au Au Cu Au Au Au Cu Au Au Au Cu Au Au Au Cu Au Au Au Cu Au Au Au Cu Au Au Au Cu Au Au Au Cu Au Au Au Cu Au Au Au Cu Au Au Au Cu Au Au Au La La La La La La La La La La La La La La La La La La La La La La La La La La La La", "substrate_atoms": 60, "positions_from_the_learned_potential_A": [[-5.65, 3.27, 7.09], [-1.39, 0.8, 6.92], [-2.82, 3.29, 6.92], [-4.26, 0.81, 6.92], [-5.66, 0.0, 9.27], [-4.23, 2.45, 9.29], [-2.83, 0.01, 9.3], [-7.08, 2.45, 9.3], [-2.83, 1.63, 11.59], [-7.07, 4.08, 11.59], [-5.66, 1.63, 11.59], [-4.24, 4.08, 11.59], [-5.74, 3.26, 13.77], [-1.49, 0.78, 13.98], [-2.82, 3.23, 14.03], [-4.28, 0.83, 13.98], [-4.31, 0.23, 16.53], [-5.06, 2.67, 16.19], [-5.55, 5.56, 16.47], [-7.64, 3.84, 16.77], [-8.48, -1.63, 7.09], [-4.22, 5.7, 6.92], [-5.65, -1.61, 6.92], [-7.08, -4.09, 6.92], [-0.01, 0.0, 9.27], [-7.06, -2.45, 9.29], [-5.66, 4.91, 9.3], [-1.42, 2.45, 9.3], [-5.66, 6.53, 11.59], [-1.41, 4.08, 11.59], [0.0, 1.63, 11.59], [-7.07, -0.82, 11.59], [-0.01, 3.25, 13.75], [-4.29, 5.64, 13.87], [-5.74, -1.65, 13.87], [-7.06, 5.66, 13.94], [-8.48, -3.15, 15.79], [-6.35, -1.54, 16.62], [-0.41, 4.3, 16.13], [-2.4, 2.51, 16.93], [-2.83, -1.63, 7.09], [-7.05, 0.8, 6.92], [-8.48, 3.29, 6.92], [-1.43, 5.71, 6.92], [-2.83, 4.9, 9.27], [-1.41, 7.34, 9.29], [-0.0, 4.91, 9.3], [-4.25, -2.45, 9.3], [0.0, 6.53, 11.59], [-4.24, -0.82, 11.59], [-2.83, 6.53, 11.59], [-1.41, 8.98, 11.59], [-2.66, 8.24, 13.64], [-7.09, 0.84, 14.16], [-8.47, 3.24, 14.08], [-1.43, 5.78, 13.97], [-3.04, 4.94, 16.16], [-1.33, 6.82, 16.94], [-1.77, -0.19, 16.94], [-3.72, 7.63, 15.75], [-5.76, 2.18, 27.64], [-6.17, 4.27, 24.84], [-4.43, 5.74, 21.66], [-8.01, -3.27, 18.52], [-2.12, 2.88, 27.64], [-2.53, 4.97, 24.84], [-0.73, 6.16, 22.04], [-4.06, -2.3, 18.65], [-3.33, -0.62, 27.64], [-3.74, 1.47, 24.84], [-1.98, 2.78, 21.73], [-5.2, 3.99, 19.03], [-6.97, -1.31, 27.64], [-7.38, 0.77, 24.84], [-5.85, 2.22, 21.75], [-0.63, 8.24, 19.6], [-8.18, 4.98, 27.64], [-0.11, 2.17, 24.84], [-6.77, -1.0, 21.35], [-1.66, 4.56, 19.1], [-0.91, 6.38, 27.64], [-1.32, 8.47, 24.84], [-7.94, 5.12, 21.98], [-3.35, 0.98, 19.4], [-4.54, 5.68, 27.64], [-4.96, -2.03, 24.84], [-3.28, -0.7, 22.25], [-6.96, 1.02, 17.9]], "relaxed_positions_A": [[-5.65, 3.27, 7.09], [-1.39, 0.8, 6.92], [-2.82, 3.29, 6.92], [-4.26, 0.81, 6.92], [-5.66, 0.0, 9.27], [-4.23, 2.45, 9.29], [-2.83, 0.01, 9.3], [-7.08, 2.45, 9.3], [-2.83, 1.63, 11.59], [-7.07, 4.08, 11.59], [-5.66, 1.63, 11.59], [-4.24, 4.08, 11.59], [-5.77, 3.27, 13.73], [-1.54, 0.75, 13.93], [-2.77, 3.24, 14.08], [-4.3, 0.85, 13.96], [-4.23, 0.33, 16.55], [-5.0, 2.75, 16.1], [-5.5, 5.62, 16.52], [-7.6, 3.88, 16.77], [-8.48, -1.63, 7.09], [-4.22, 5.7, 6.92], [-5.65, -1.61, 6.92], [-7.08, -4.09, 6.92], [-0.01, 0.0, 9.27], [-7.06, -2.45, 9.29], [-5.66, 4.91, 9.3], [-1.42, 2.45, 9.3], [-5.66, 6.53, 11.59], [-1.41, 4.08, 11.59], [0.0, 1.63, 11.59], [-7.07, -0.82, 11.59], [0.01, 3.3, 13.75], [-4.32, 5.62, 13.9], [-5.71, -1.66, 13.83], [-7.13, 5.7, 14.01], [-8.72, -3.05, 15.75], [-6.35, -1.48, 16.52], [-0.42, 4.37, 16.16], [-2.45, 2.59, 17.14], [-2.83, -1.63, 7.09], [-7.05, 0.8, 6.92], [-8.48, 3.29, 6.92], [-1.43, 5.71, 6.92], [-2.83, 4.9, 9.27], [-1.41, 7.34, 9.29], [-0.0, 4.91, 9.3], [-4.25, -2.45, 9.3], [0.0, 6.53, 11.59], [-4.24, -0.82, 11.59], [-2.83, 6.53, 11.59], [-1.41, 8.98, 11.59], [-2.69, 8.21, 13.61], [-7.1, 0.84, 14.15], [-8.47, 3.25, 14.08], [-1.44, 5.8, 13.96], [-3.01, 5.01, 16.18], [-1.32, 6.89, 16.93], [-1.74, -0.13, 17.01], [-3.71, 7.7, 15.77], [-6.1, 2.3, 27.93], [-6.51, 4.39, 25.13], [-4.61, 5.96, 21.85], [-7.97, -3.2, 18.45], [-2.46, 3.0, 27.93], [-2.87, 5.09, 25.13], [-0.96, 6.41, 22.24], [-4.15, -2.21, 18.68], [-3.67, -0.5, 27.93], [-4.08, 1.59, 25.13], [-2.09, 3.16, 22.36], [-5.09, 3.99, 19.0], [-7.31, -1.19, 27.93], [-7.72, 0.89, 25.13], [-5.92, 2.32, 21.94], [-0.58, 8.21, 19.61], [-8.52, 5.1, 27.93], [-0.45, 2.29, 25.13], [-6.98, -0.94, 21.56], [-1.57, 4.69, 19.17], [-1.25, 6.5, 27.93], [-1.66, 8.59, 25.13], [-8.24, 5.27, 21.95], [-3.17, 1.1, 19.62], [-4.88, 5.8, 27.93], [-5.3, -1.91, 25.13], [-3.52, -0.66, 22.23], [-6.86, 1.08, 17.84]], "largest_force_eV_per_A": 0.069}, "notes_on_the_results": {"warnings": ["The interface has rearranged, moving an atom of Cu in CuAu₃ by 1.9 Å and an atom of La in La by 3.5 Å. The work includes that, and another search could end elsewhere."]}, "run_times": ["structure search with the learned potential PET-MAD and D3 (88 atoms): 242 s on 16 vCPUs (AMD EPYC).", "r²SCAN+rVV10 relaxation of a slab in our DFT code, 2 runs (60 to 88 atoms): 108 to 693 s each on 16 vCPUs (AMD EPYC, Intel Xeon).", "r²SCAN+rVV10 single point of a slab in our DFT code, 2 runs (60 to 88 atoms): 50 to 277 s each on 16 vCPUs (AMD EPYC).", "r²SCAN+rVV10 relaxation of a slab in our DFT code (28 atoms): 115 s on 16 vCPUs (AMD EPYC).", "r²SCAN+rVV10 single point of a slab in our DFT code (28 atoms): 141 s on 16 vCPUs (Intel Xeon)."]}